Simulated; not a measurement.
{"formula": "Rh2InSi", "space_group": "P4/mmm", "property": "relaxed structure and formation energy", "method": {"name": "r²SCAN", "program": "dft", "known_error": "On alloys and other crystals with few anions or none in our tests, it missed measured formation enthalpies by 0.05 eV per atom and volumes by 1.5% on average. Its competing phases and elements may have used any of our builds. Put on one zero, their energies agreed within 0.13 meV per atom in nine of ten, but about one magnetic run in fifty ended in another state."}, "notes": ["A learned potential took the relaxation's first steps, and DFT finished it. No distortion of lower symmetry was looked for, except any that an order of spins or orbitals brings, so the crystal may be unstable against one.", "The hull is built from a list of measured and predicted phases of these elements, in the same method. Most of those were relaxed by a learned potential and then loosely by DFT, which in a few left the potential's cell as it was.", "In our tests the cohesive energies of 22 transition metals missed by 0.4 eV per atom on average, and a compound carries its elements' errors in proportion.", "The states at the Fermi level are averaged over about 0.1 eV.", "The formation energy is relative to fcc Rh, tetragonal In and diamond Si."], "values": {"formation_energy_eV_per_atom": -0.663, "energy_above_hull_meV_per_atom": 38, "cohesive_energy_eV_per_atom": 5.15, "band_gap_eV": 0.0, "states_at_fermi_level_per_eV_per_atom": 0.28, "unenhanced_sommerfeld_coefficient_mJ_per_K2_per_mol_of_atoms": 0.67, "density_g_per_cm3": 9.91, "volume_Å3_per_atom": 14.61, "magnetic_order": "none", "dimensions_of_bonding": 3, "is_polar": false, "nearest_neighbours_Å": {"Rh–Si": 2.49, "In–In": 2.89}, "neighbours": {"Rh": "4 Si at 2.49 Å, 5 Rh (1 at 2.82 and 4 at 2.89 Å) and 4 In at 2.91 Å", "In": "4 In at 2.89 Å and 8 Rh at 2.91 Å [cuboctahedron]", "Si": "8 Rh at 2.49 Å and 4 Si at 2.89 Å"}, "shortest_distances_of_other_pairs_Å": {"In–Si": 3.49}, "lowest_mixture_of_other_formulas": [{"formula": "Rh3Si2", "space_group": "P-3m1", "share_of_atoms": 0.625, "formation_energy_eV_per_atom": -0.858, "structure_is_from": "the Materials Project"}, {"formula": "RhIn3", "space_group": "P4_2/mnm", "share_of_atoms": 0.222, "formation_energy_eV_per_atom": -0.392, "structure_is_from": "the Materials Project"}, {"formula": "Rh5In6", "space_group": "P-3m1", "share_of_atoms": 0.153, "formation_energy_eV_per_atom": -0.512, "structure_is_from": "our own calculations"}], "energy_above_that_mixture_meV_per_atom": 38}, "structure": {"cell": {"a": 2.895, "c": 6.972}, "sites": [["Rh", "2g", 0, 0, 0.2975], ["In", "1c", 0.5, 0.5, 0], ["Si", "1d", 0.5, 0.5, 0.5]], "relaxed_in": "r²SCAN", "before_relaxation": {"source": "a calculated one from the Alexandria database", "space_group": "P4/mmm", "cell": {"a": 2.927, "c": 7.021}, "sites": [["Rh", "2g", 0, 0, 0.2968], ["In", "1c", 0.5, 0.5, 0], ["Si", "1d", 0.5, 0.5, 0.5]]}}, "notes_on_the_results": {"notes": ["Another structure of this formula, one from Alexandria in space group Pmmn, lies 21 meV per atom below the crystal. That structure has a formation energy of −0.685 eV per atom and 16.4 Å³ per atom, and is listed with 8 atoms in its primitive cell. On its own mesh of k-points, that structure's gap is zero in r²SCAN.", "No lower state came from starting with parallel spins."]}, "run_times": {"relaxation_and_ground_state": ["The learned potential PET-MAD, first guess at the structure, which DFT may not use (4 atoms): 12 s on 4 vCPUs (AMD EPYC).", "r²SCAN single point, 4 runs (4 atoms): from 5 s (144 k-points, spin-polarised) to 11 s (576 k-points, spin-polarised, light settings) on 4 vCPUs (Intel Xeon), summing to 34 s.", "r²SCAN relaxation (4 atoms, 648 k-points, 6 steps): 15 s on 4 vCPUs (Intel Xeon).", "r²SCAN relaxation (4 atoms, 3,584 k-points, 4 steps): 6 s on 16 vCPUs (AMD EPYC).", "r²SCAN single point with band energies (4 atoms, 726 k-points, bands at 333 k-points): 15 s on 4 vCPUs (Intel Xeon).", "Together these used 6.7 vCPU-minutes."]}}